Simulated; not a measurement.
{"formula": "KNa2CuO2", "space_group": "I4mm", "property": "spontaneous polarisation and its reversal", "method": {"name": "r²SCAN, by the Berry phase along a path from a relaxed non-polar structure, at 0 K", "program": "The DFT code, with our own scripts for that structure, the path, the branch and the barrier", "known_error": "In our tests on 22 ferroelectric phases, the polarisation at 0 K was typically 28% from the one measured at finite temperature and usually too high, by half or more in all five with barriers under 5 meV per atom. At worst it was 6.6 times the measured one in SrBi₂Ta₂O₉ and 3.5 times in Sn₂P₂S₆, or 1.9 and 2.3 times other published values, which we took up only after seeing those misses. No measurement tests the barrier or the field."}, "notes": ["The polarisation is the change from the reference, a non-polar structure halfway to the reversed crystal, on the one branch that the Berry phase follows over 6 points of a path from there to the crystal, which are interpolated and not relaxed. It is the charge that this route carries, and one that moves other atoms, or turns whole molecules, can give another size or the opposite sign.", "The reference was relaxed with its symmetry held, and is given with its own axes, origin and order of sites.", "The shifts of the crystal's sites run from the reference to the crystal, and are measured from the mean of the O atoms.", "The ideal field comes from the path's steepest slope of the energy against the polarisation, with the whole crystal turning over at once. Real crystals switch at far lower fields, by moving the walls between domains, if they don't break down first.", "The search went on to far references, which take a large shear, or a shift of over 1.2 Å for some atom or 0.56 Å as a root mean square.", "References were sought only in the crystal's primitive cell. An antipolar order that needs a larger cell wasn't tried, and could lie far lower, even below the crystal.", "The remaining notes are on the crystal's structure and ground state.", "A real form can lie above another if it is made at high pressure or temperature. DFT can also misrank two forms, as r²SCAN puts rutile above anatase, and hcp Co above bcc.", "r²SCAN binds monovalent Cu in oxides too weakly against divalent Cu and the metal, by about 0.1 eV for each Cu atom in our test against measurement. So it makes Cu₂O unstable against CuO and Cu, though the real one is stable.", "r²SCAN puts Cu's and Ag's filled d levels too high, so such a compound's gap is typically 0.8 to 1.5 eV too narrow, and can close."], "caution": "Some of these results are doubtful; see the notes after them.", "structure": {"cell": {"a": 4.355, "c": 10.601}, "sites": [["K", "2a", 0, 0, 0], ["Na", "4b", 0, 0.5, 0.2035], ["Cu", "2a", 0, 0, 0.4288], ["O", "2a", 0, 0, 0.2606], ["O", "2a", 0, 0, 0.5978]], "relaxed_in": "r²SCAN", "starting_structure": "a calculated one from the Materials Project"}, "values": {"spontaneous_polarisation_μC_per_cm2": 21.3, "switching_barrier_upper_bound_meV_per_atom": 6.9, "polar_well_depth_upper_bound_meV_per_atom": 3.3, "ideal_switching_field_upper_bound_MV_per_cm": 12.6, "its_components_along_the_axes_μC_per_cm2": {"c": 21.3}, "quanta_between_branches_μC_per_cm2": {"c": 169}, "shifts_along_the_polarisation_Å": {"K": 0.75, "Na": 0.26, "Cu": 0.0, "O1": 0.27, "O2": -0.27}, "reference_band_gap_eV": 2.08, "reference_energy_above_the_crystal_meV_per_atom": 3.3, "reference_structure": {"space_group": "I4/mmm", "cell": {"a": 4.61, "c": 9.143}, "sites": [["K", "2a", 0, 0, 0], ["Na", "4d", 0, 0.5, 0.25], ["Cu", "2b", 0, 0, 0.5], ["O", "4e", 0, 0, 0.3056]]}}, "ground_state": {"method": "r²SCAN", "program": "dft", "energy_above_hull_meV_per_atom": 7, "magnetic_order": "none"}, "notes_on_the_results": {"notes": ["The path has a hump, 48% of the way from the crystal to the reference. It may be far smaller or absent on a better path, and another route could be easier. Without the hump, the barrier would be the reference's own height.", "The path has a gap at every point that was calculated.", "A far one, in space group Fmmm, lies 606 meV per atom above the crystal. It gives no polarisation, since it has no gap, or one under 0.15 eV, in r²SCAN (whose gaps are usually too narrow).", "The remaining notes are on the crystal's structure and ground state.", "The crystal lies 7 meV per atom above another structure of this formula, one from Alexandria in space group Pnnm."]}, "run_times": {"this_property": ["r²SCAN relaxation, 4 runs (6 atoms): from 5 s (5×5×5 k-mesh, 2 steps) to 19 s (128 k-points, 8 steps) on 4 vCPUs, summing to 40 s.", "r²SCAN single point, 2 runs (6 atoms): 6 s (400 k-points) and 24 s (10×10×10 k-mesh) on 4 vCPUs.", "r²SCAN single point with band energies, 2 runs (6 atoms, 5×5×5 k-mesh): 4 s (bands at 6 k-points) and 7 s (bands at 70 k-points) on 4 vCPUs (Intel Xeon).", "r²SCAN single point with Berry-phase polarisation, 6 runs (6 atoms, 8×8×8 k-mesh): 5 to 8 s each on 4 vCPUs (AMD EPYC), summing to 45 s.", "Together these used 8.4 vCPU-minutes."]}}